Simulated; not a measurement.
{"formula": "LaSc(AsO4)2", "space_group": "P-3m1", "property": "electric field gradients and quadrupole couplings", "method": {"name": "r²SCAN", "program": "dft", "known_error": "In our tests on 74 crystals, 83 quadrupole couplings of various elements lay typically 10% from the measured ones, and within 25% four times in five, though small ones can be far off."}, "notes": ["The gradients are for atoms at rest. Vzz is the tensor's principal value of largest size. A coupling is the size of eQVzz/h, for the isotope's tabulated quadrupole moment Q (Stone, IAEA, INDC(NDS)-0833, 2021). A site's number counts its element's sites in the structure's order.", "The remaining notes are on the crystal's structure and ground state.", "The gap in r²SCAN is typically 20 to 30% too narrow, by our tests."], "values": {"sites": {"La": {"Vzz_1e21_V_per_m2": -24.1, "asymmetry": 0.0, "isotope": "139La", "quadrupole_coupling_size_MHz": 120, "highest_NQR_line_MHz": 25.7}, "Sc": {"Vzz_1e21_V_per_m2": -2.87, "asymmetry": 0.0, "isotope": "45Sc", "quadrupole_coupling_size_MHz": 15.3, "highest_NQR_line_MHz": 3.28}, "As": {"Vzz_1e21_V_per_m2": -5.13, "asymmetry": 0.0, "Vzz_axis": "along c (towards a neighbouring O)", "isotope": "75As", "quadrupole_coupling_size_MHz": 38.6, "highest_NQR_line_MHz": 19.3}, "O1": {"Vzz_1e21_V_per_m2": 11.9, "asymmetry": 0.0, "isotope": "17O", "quadrupole_coupling_size_MHz": 7.36, "highest_NQR_line_MHz": 2.21}, "O2": {"Vzz_1e21_V_per_m2": 11.9, "asymmetry": 0.32, "isotope": "17O", "quadrupole_coupling_size_MHz": 7.34, "highest_NQR_line_MHz": 2.16}}}, "structure": {"cell": {"a": 5.409, "c": 6.937}, "sites": [["La", "1a", 0, 0, 0], ["Sc", "1b", 0, 0, 0.5], ["As", "2d", "1/3", "2/3", 0.2207], ["O", "2d", "1/3", "2/3", 0.9804], ["O", "6i", 0.1632, 0.8368, 0.298]], "relaxed_in": "r²SCAN", "starting_structure": "a calculated one from the Alexandria database"}, "ground_state": {"method": "r²SCAN", "program": "dft", "energy_above_hull_meV_per_atom": 85, "magnetic_order": "none"}, "notes_on_the_results": {"notes": ["By Löwdin's projections, As's p orbital along the axis of Vzz holds 0.66 electrons, and the two across it 0.66 each on average. These counts move charge from anions to cations, so they compare only between sites with like neighbours, and to about 0.03 electron. In our tests an imbalance of under 0.2 electron followed the gradient poorly."]}, "run_times": {"this_property": ["r²SCAN single point with electric field gradients (12 atoms, 288 k-points): 14 s on 4 vCPUs (AMD EPYC).", "r²SCAN single point (12 atoms, 288 k-points): 12 s on 4 vCPUs (AMD EPYC).", "Together these used 1.7 vCPU-minutes."]}}